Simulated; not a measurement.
{"formula": "Sr3Ir2O7", "space_group": "I4/mmm", "property": "magnetic moments under pressure", "method": {"name": "r²SCAN, from cells of slightly less and more volume with the shape and atoms relaxed, at 0 K", "program": "The DFT code (and the DFT code for the ground state's spin–orbit coupling)", "known_error": "In our tests of r²SCAN on three strongly magnetic metals, the net moment's fall with pressure was within 12% of the measured one in two of them, but three times too small in YFe₂, and in 29 crystals whose d ln m/d ln V was 1 or more, another meta-GGA found no magnetic order in half, and typically differed by a factor of two in the rest."}, "notes": ["The values leave out spin–orbit coupling.", "The remaining notes are on the crystal's structure and ground state.", "Without a U, r²SCAN can turn an insulating oxide or halide with moments into a metal.", "The magnetic orders were compared without spin–orbit coupling, which is strong on Ir, and can change which is lowest.", "r²SCAN can give a metal moments that are too large, or that the real one lacks, and can choose the wrong order."], "caution": "The crystal's structure or ground state is in some doubt; see the notes after the results.", "structure": {"cell": {"a": 3.925, "c": 20.625}, "sites": [["Sr", "2a", 0, 0, 0], ["Sr", "4e", 0, 0, 0.1849], ["Ir", "4e", 0, 0, 0.4005], ["O", "2b", 0, 0, 0.5], ["O", "4e", 0, 0, 0.3026], ["O", "8g", 0, 0.5, 0.0967]], "relaxed_in": "r²SCAN", "starting_structure": "a calculated one from the Materials Project"}, "values": {"log_moment_slope_with_log_volume": null, "hydrostatic_bulk_modulus_GPa": 159}, "measured": ["Measured: bulk modulus 157 GPa (298 K, synchrotron powder XRD in diamond anvil cell)."], "ground_state": {"method": "r²SCAN", "program": "The DFT code, and the DFT code for spin–orbit coupling, in r²SCAN's locally collinear form", "energy_above_hull_meV_per_atom": 66, "magnetic_order": "antiferromagnetic", "kind_of_order_is_decided_in_this_method": false}, "notes_on_the_results": {"notes": ["With 2% less and more volume (steps of 0.02 in ln V), and the shape and atoms relaxed, in the same magnetic order, the pressure changes by +3.35 and −3.03 GPa, which is a bulk modulus of 159 GPa. Each 1% of volume changes a by 0.30% and c by 0.40%.", "The remaining notes are on the crystal's structure and ground state.", "The crystal's relaxation began in space group C2/m with 12 atoms in the primitive cell, and ended within 0.03 Å of the higher symmetry of space group I4/mmm.", "Another structure of this formula, one from the Materials Project in space group Ccce, lies 36 meV per atom below the crystal.", "The magnetic order is undecided, since the lowest states are too close to rank with confidence.", "Spin–orbit coupling takes the ground state's largest spin moment from 0.43 to 0.24 μB.", "The run with the coupling was started afresh, and also from larger moments. The starts ended within 0.1 meV per atom of each other, and the first is given.", "With spin–orbit coupling, Ir's spin density can point many ways within each atom, and r²SCAN has no unique form for that. The run with it takes the locally collinear form, which follows the spin's direction at each point. The gap and Ir's spin can depend strongly on that choice, and on the code. The projected form, which is the DFT code's default and takes only the spin along one axis, tends to give narrower gaps, and the multicollinear form wider ones. None is known to be the most accurate."]}, "run_times": {"this_property": ["r²SCAN relaxation in a fixed cell, 7 runs (12 atoms, 675 k-points, spin-polarised): from 22 s (2 steps) to 44 s (3 steps) on 16 vCPUs (AMD EPYC), summing to 4.0 min."]}}